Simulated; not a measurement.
{"formula": "Ba2CuTeO6", "space_group": "P-1", "property": "the electronic and static permittivities, Born charges and optical vibrations at Γ", "method": {"name": "the dielectric response, starting from the crystal as relaxed in r²SCAN+rVV10", "program": "our DFT code", "run_in": "r²SCAN+rVV10, with HSE06's ε∞", "as_run": ["Our DFT code calculated the vibrations at Γ and the Born charges in r²SCAN+rVV10, from the forces and the Berry phases with atoms moved, for the relaxed crystal, in its magnetic order. Perturbation theory here doesn't take that functional with spin, so the electronic permittivity is HSE06's, on the same structure. In our tests HSE06's electronic permittivity was 5% below the measured one in MnO, and 7 to 25% below PBEsol+U's in four oxides."], "by_quantity": ["birefringence: HSE06, on the structure from r²SCAN+rVV10, of the electrons alone, at long wavelengths; in size", "electronic permittivity: HSE06, on the structure from r²SCAN+rVV10", "refractive index: HSE06, on the structure from r²SCAN+rVV10, of the electrons alone, at long wavelengths"], "in_general": "Perturbation theory gives the electronic permittivity and, except in most magnets, the Born charges. Where it can't take the ground state's functional, another stands in. Harmonic vibrations give the ions' part. Against measurements, r²SCAN's electronic permittivity was typically 5% off (HSE06's 2%), at worst 31% high or 66% low, and the top frequency 3%. Across 120 crystals, r²SCAN's static permittivity was typically 4% off below 20, and 21% above. Our DFT code gives the electrons' response and force constants. A repeat uses VASP. Our own scripts take slopes where runs give only forces or Berry phases, impose symmetry and sum rules, find the modes, and apply Gonze and Lee's formulas."}, "notes": ["Our DFT code calculated the vibrations at Γ and the Born charges in r²SCAN+rVV10, from the forces and the Berry phases with atoms moved, for the relaxed crystal, in its magnetic order. Perturbation theory here doesn't take that functional with spin, so the electronic permittivity is HSE06's, on the same structure. In our tests HSE06's electronic permittivity was 5% below the measured one in MnO, and 7 to 25% below PBEsol+U's in four oxides."], "values": {"electronic_permittivity": "3.94 (in HSE06, on the structure from r²SCAN+rVV10)", "static_permittivity": 15.0, "refractive_index": "1.986 (in HSE06, on the structure from r²SCAN+rVV10)", "birefringence": "0.08 (in HSE06, on the structure from r²SCAN+rVV10)", "lowest_optical_vibration_at_Γ_in_cm⁻¹": "53 (in r²SCAN+rVV10)", "highest_vibration_at_Γ_without_the_longitudinal_shift_in_cm⁻¹": "707 (in r²SCAN+rVV10)", "highest_vibration_at_Γ_with_the_longitudinal_shift_in_cm⁻¹": 733}, "structure": {"cell": {"a": 5.7, "b": 5.839, "c": 10.085, "alpha": 74.31, "beta": 88.96, "gamma": 60.97}, "sites": [["Ba", "2i", 0.1272, 0.7388, 0.377], ["Ba", "2i", 0.293, 0.4329, 0.8515], ["Cu", "2i", 0.3957, 0.1857, 0.2154], ["Te", "1a", 0, 0, 0], ["Te", "1f", 0.5, 0, 0.5], ["O", "2i", 0.1617, 0.6327, 0.1223], ["O", "2i", 0.1633, 0.2049, 0.3755], ["O", "2i", 0.1651, 0.0915, 0.1286], ["O", "2i", 0.3232, 0.8928, 0.9068], ["O", "2i", 0.3718, 0.2742, 0.5954], ["O", "2i", 0.3798, 0.7928, 0.6404]], "relaxed_in": "r²SCAN+rVV10", "starting_structure": "a calculated one from the Open Quantum Materials Database"}, "notes_on_the_results": {"notes": ["Electronic permittivity ε∞, with the ions held: principal values of 3.80, 3.92 and 4.12, with a mean of 3.94. Well below the gap and above the vibrations, the mean gives a refractive index of 1.986, and the birefringence is 0.080.", "Born charges in e, as means over directions, with their range over an element's sites: Ba +2.81 to +2.88, Cu +2.01, Te +4.66 to +5.48, O −2.25 to −2.01.", "Static permittivity, with the ions free and the cell held: principal values of 13.2, 15.0 and 16.9, with a mean of 15.0. Of the 11.1 that the ions add to the mean, 1.71 comes from the vibration at 121 cm⁻¹ (kinetic energy 45% Ba, 28% O and 23% Te), 1.15 from that at 134 cm⁻¹ (56% Ba, 16% Te, 15% Cu and 14% O) and 1.00 from that at 153 cm⁻¹ (50% Cu, 23% Te and 17% O). The lowest vibration that adds 0.1 or more is at 61 cm⁻¹ (53% Ba, 26% Te and 19% O), and adds 0.14. The polar vibrations' mean frequency, weighted by what each adds and taken over inverse squares, is 143 cm⁻¹.", "Optical vibrations at Γ, without the longitudinal shift, run from 53 to 707 cm⁻¹, and number 57. The lowest one's kinetic energy is 55% O and 35% Ba, and the highest one's 99% O. With the field that a long polar wave brings, the highest frequency in any direction is 733 cm⁻¹, and that vibration's kinetic energy is 88% O.", "For comparison, the crystal was relaxed again and calculated wholly in PBEsol, with a U of 7 eV on Cu, without dispersion forces. Its volume there is 0.5% larger. That gives a mean electronic permittivity of 4.83 and a static one of 17.1, with the lowest vibration at 57 cm⁻¹."]}, "run_times": {"this_calculation": ["Our DFT code, r²SCAN+rVV10 finite-difference Γ-point phonons with their ground state (40 atoms, 48 k-points, spin-polarised): 6.3 h on 16 vCPUs (AMD EPYC).", "Our DFT code, r²SCAN+rVV10 single point with Berry-phase polarisation, 61 runs (40 atoms, 112 k-points, spin-polarised): 5.5 to 21 min each on 16 vCPUs, summing to 11 h.", "Our DFT code, HSE06 single point (40 atoms, 16 k-points, spin-polarised): 1.7 min on 16 vCPUs (AMD EPYC).", "Our DFT code, HSE06 DFPT permittivity and Born charges with their ground state (40 atoms, 16 k-points, spin-polarised): 69 min on 32 vCPUs (AMD EPYC).", "Our DFT code, PBEsol+U single point, 3 runs (40 atoms, spin-polarised): from 12 s (16 k-points) to 25 s (72 k-points) on 16 vCPUs (AMD EPYC), summing to 52 s.", "Our DFT code, PBEsol+U search for the lowest filling of the orbitals (40 atoms, 6 k-points, spin-polarised, light settings): 29 s on 4 vCPUs (AMD EPYC).", "Our DFT code, PBEsol+U relaxation (40 atoms, 16 k-points, spin-polarised, 7 steps): 22 s on 16 vCPUs (AMD EPYC).", "Our DFT code, PBEsol+U single point with band energies, 3 runs (40 atoms, 72 k-points, spin-polarised): from 33 s (bands at 30 k-points) to 82 s (bands at 98 k-points) on 16 vCPUs (AMD EPYC), summing to 3.2 min.", "Our DFT code, PBEsol+U DFPT Γ-point phonons, permittivity and Born charges with their ground state (40 atoms, 36 k-points, 96-point k-mesh for the field's response in a reduced basis, spin-polarised): 2.6 h on 32 vCPUs (AMD EPYC).", "Together these used 406 vCPU-hours."]}}